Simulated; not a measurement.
{"formula": "LiWF5", "space_group": "C2/c", "property": "refractive index and optical absorption", "method": {"name": "r²SCAN+U by independent particles, moved to HSE06's gap, without excitons, local fields, phonons or spin–orbit coupling", "program": "dft", "known_error": "We have no test on magnets, and in our tests on 54 other crystals with direct gaps over 1.2 eV, it missed the refractive index measured below the gap by 3% on average."}, "notes": ["In a magnet one shift for all transitions is crude, and those within an ion's own shell, which colour many such crystals, are missing. If p, d or f levels of W form a band edge, spin–orbit coupling mixes them, which can brighten a weak or forbidden transition, though not one that parity forbids, and can shrink the spread between polarisations.", "Spin–orbit coupling, which is left out, may change the gap and this spectrum.", "The onsets share the error of HSE06's gap. In our one test on a magnet of a 4d or 5d metal HSE06's gap was about 2 eV wider than the measured one, and in 44 magnetic insulators of 3d metals it missed by 0.7 eV on average.", "Coordinates of k are in the reciprocal axes of the conventional cell.", "The remaining notes are on the crystal's structure and ground state.", "The gap in r²SCAN+U may be too narrow, but a U on Mo or W can also open a gap in a crystal that is really a metal.", "The magnetic orders were compared without spin–orbit coupling, which is strong on W, and can change which is lowest.", "r²SCAN+U can choose the wrong magnetic order, or give one to a crystal that really has none."], "caution": "Some of these results are doubtful; see the notes after them.", "values": {"refractive_index_at_long_wavelengths": 1.53, "electronic_permittivity": 2.33, "refractive_index_at_589_nm": 1.55, "refractive_index_at_589_nm_by_polarisation": {"along c": 1.53, "along b": 1.55, "perpendicular to the bc plane": 1.56}, "birefringence_at_long_wavelengths": 0.03, "birefringence_at_589_nm": 0.026, "abbe_number": null, "onset_of_direct_absorption_at_1_per_μm_eV": 4.2, "onset_above_band_gap_eV": 1.69, "onset_of_direct_absorption_at_10_per_μm_eV": 4.26, "direct_absorption_at_589_nm_per_μm": 0, "efficiency_of_an_ideal_solar_cell_0.5_μm_thick_by_direct_absorption_percent": 0.4}, "structure": {"cell": {"a": 8.384, "b": 6.814, "c": 7.876, "beta": 119.2}, "sites": [["Li", "4e", 0, 0.4469, 0.25], ["W", "4a", 0, 0, 0], ["F", "4e", 0, 0.912, 0.25], ["F", "8f", 0.0325, 0.2719, 0.4499], ["F", "8f", 0.2374, 0.4613, 0.8562]], "relaxed_in": "r²SCAN+U (U = 3 eV on W)", "starting_structure": "a calculated one from the Alexandria database"}, "ground_state": {"method": "r²SCAN+U", "program": "dft", "energy_above_hull_meV_per_atom": 11, "magnetic_order": "antiferromagnetic"}, "notes_on_the_results": {"notes": ["Every transition is moved down by 0.20 eV, which makes the least direct gap 2.54 eV, as in HSE06. The band gap in HSE06 is 2.51 eV, and without phonons nothing is absorbed between the two.", "The transition across r²SCAN+U's least direct gap, at a point near k = (0.32, 0.37, −0.55), is forbidden or nearly so: its Kane energy 2|p|²/m is under 0.01 eV. No transition at that point up to 3.0 eV higher has a mean Kane energy of 1 eV.", "Direct absorption that is under 1 per μm, but can still matter in a thick piece, begins at the least direct gap of 2.54 eV.", "Some polarisation reaches 1 per μm at 4.19 eV, but from 5.62 to 6.07 eV none does, and only at 6.12 eV do they all. The first polarisation lies at 4° from c and the last at 5° from c, 9° apart. In between, the strongest absorption falls back to 0.04 per μm, at 5.75 eV.", "Up to 10 eV, the mean ε₂, smoothed by 0.1 eV, has peaks of 0.62 at 4.3 eV, 1.6 at 6.6 eV, 1.6 at 7.7 eV and 1.9 at 8.2 eV.", "The mean index rises by 0.0161 from 656 to 486 nm, for an Abbe number of 34.0, which doesn't count, since the crystal absorbs at or near those wavelengths.", "Sunlight (AM1.5G) offers 6.0 mA/cm² above the band gap of 2.51 eV, of which a film 500 nm thick on a mirror, with no reflection at its front, absorbs 0.2. With only the radiative loss of a perfect absorber with that gap, a film's efficiency would be 0.4%.", "A weaker band lies below the main absorption, and the onset at 1 per μm may be either's.", "The remaining notes are on the crystal's structure and ground state.", "The lowest calculated mixture of competing phases rests on the fitted energy of W, with which that metal's compounds are usually off by 0.1 eV for each of its atoms, and seldom by over 0.3. Alloys and other metal-rich compounds of W are left out in r²SCAN+U, and one of them might lower the mixture."]}, "run_times": {"this_property": ["HSE06 single point with band energies, 2 runs (14 atoms, 36 k-points, spin-polarised): 30 s (bands at 9 k-points) and 77 s (bands at 7 k-points) on 16 vCPUs.", "PBEsol+U single point, 2 runs (14 atoms, 16 k-points, spin-polarised): 9 to 10 s each on 4 vCPUs (Intel Xeon).", "PBEsol+U search for the lowest filling of the orbitals (14 atoms, 16 k-points, spin-polarised, light settings): 30 s on 4 vCPUs (Intel Xeon).", "r²SCAN+U single point with independent-particle optics (14 atoms, 192 k-points, 48-point k-mesh for the optics, 105 bands, k·p interpolation between the k-points, spin-polarised): 66 s on 16 vCPUs (Intel Xeon).", "r²SCAN+U single point with independent-particle optics (14 atoms, 192 k-points, 1 k-point for the optics, 33 empty bands, spin-polarised): 73 s on 16 vCPUs (Intel Xeon).", "Together these used 69 vCPU-minutes."]}}